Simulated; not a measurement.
{"formula": "NiBi", "space_group": "Cmcm", "property": "optical response and colour of a metal", "method": {"name": "r²SCAN", "program": "dft", "known_error": "In our tests on 21 metals, its reflectance near 633 nm missed the measured one by 4 percentage points in the median, but by 19 to 28 in copper, TiN and AuAl₂, and in an earlier test by 38 in VN."}, "notes": ["The spectrum is that of independent particles, without local fields or spin–orbit coupling. The free electrons' damping isn't calculated, but taken as 0.1 eV. The transitions between bands are smeared by 0.1 eV, and their lifetimes, which would smooth peaks and dips, are left out.", "A reflectance is a flat surface's at normal incidence, and the colour is that of its mirror reflection in daylight. They and ε are means over polarisations. The film is free-standing and has that mean ε, and the sunlight is AM1.5G. The sphere is far smaller than the wavelength, and a value for a range is a mean over photon energy. The dip is the lowest clear local minimum from 390 to 750 nm, and its place is only rough.", "The lowest plasmon is taken as the first energy at which ε₁ rises through zero with an ε₂ under 2, or under 5 if that zero is sharp. The strongest peak of energy loss can lie far higher. Over 8 eV ε₁ often grazes zero, so the plasmon can be many eV wide, and another zero could have counted. Its energy hasn't been tested against measurement."], "caution": "The crystal's structure or ground state is in some doubt; see the notes after the results.", "values": {"unscreened_plasma_energy_of_free_electrons_eV": 5.73, "least_unscreened_plasma_energy_over_polarisations_eV": 5.25, "polarisation_of_plasmon_and_onset": "along a", "lowest_plasmon_eV": 15.87, "interband_onset_eV": null, "reflectance_percent": {"450 nm": 53, "550 nm": 58, "633 nm": 66, "650 nm": 67}, "permittivity_at_633_nm": {"ε1": -11, "ε2": 22}, "dip_in_reflectance": {"wavelength_nm": 440, "reflectance_percent": 53}, "interband_ε2": {"0.5 eV": 70, "0.75 eV": 63, "1 eV": 51, "1.25 eV": 44, "1.5 eV": 35, "2 eV": 20, "3 eV": 20, "5 eV": 8.0}, "plasmonic_quality_−ε1/ε2_at_633_nm": 0.52, "colour_CIELAB": {"L*": 81, "a*": 4, "b*": 6, "C*": 7}, "sunlight_absorbed_by_an_opaque_piece_percent": 34, "daylight_through_a_10_nm_film_percent": 23, "width_of_hyperbolic_range_eV": 0.0, "absorption_of_a_small_sphere_in_water_um2_per_um3": {"400 to 700 nm": 13, "700 to 1350 nm": 3.4}, "mean_interband_ε2_from_800_to_2500_nm": 52}, "structure": {"cell": {"a": 3.721, "b": 10, "c": 4.016}, "sites": [["Ni", "4c", 0, 0.0758, 0.25], ["Bi", "4c", 0, 0.3611, 0.25]], "relaxed_in": "r²SCAN", "starting_structure": "a calculated one from the Materials Cloud three-dimensional crystals database, as copied in the data set Massive Atomic Diversity"}, "ground_state": {"method": "r²SCAN", "program": "dft", "energy_above_hull_meV_per_atom": 139, "magnetic_order": "none"}, "notes_on_the_results": {"notes": ["The free electrons' plasma energy is 5.73 eV (6.4 along a, 5.3 along b and 5.5 along c). The plasmon is given for light polarised along a, where the crystal conducts best. With the transitions between bands, the lowest plasmon lies at 15.87 eV, where that polarisation's ε₁ rises through zero and ε₂, with the free electrons' part, is 0.65.", "Up to 8 eV, the mean ε₂ of the transitions between bands has a local peak of 71 at 0.6 eV. For light polarised along a, the ε₂ of the transitions between bands is already over 1 at 0.3 eV, the lowest energy that is looked at, so no onset is given. A clear window, in which it stays under 1 just above the plasmon, is looked for only where the plasmon lies under 5 eV.", "At 633 nm, depending on the polarisation, it reflects 70% along a, 67% along b and 62% along c, a contrast of 8 points.", "The absorption of a small sphere of it in water has no strong, clear peak between 0.5 and 5 eV, but rises to 65 μm² per μm³ by 5 eV. The sphere's plasmon needs ε₁ near −3.5 and a small ε₂.", "From 2.51 eV to 3.22 eV, ε₁ is negative for one polarisation and positive for another. But to count as hyperbolic it has to be larger in size than ε₂ in both, and no such range is 0.05 eV wide. Within that stretch it comes nearest at 2.92 eV, where ε is −4.3 + 17i along a, 1.1 + 23i along b and 2.5 + 17i along c.", "The remaining notes are on the crystal's structure and ground state.", "Another structure of this formula, one from the Materials Project in space group P6_3/mmc, lies 115 meV per atom below the crystal."]}, "run_times": {"this_property": ["r²SCAN single point with independent-particle optics (4 atoms, 864 k-points, 33 empty bands): 7.7 min on 4 vCPUs (AMD EPYC)."]}}